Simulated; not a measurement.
{"formula": "Mg3ZrRh4", "space_group": "P4/mmm", "property": "orbital make-up of the electronic states", "method": {"name": "r²SCAN, with Löwdin's projections of the states", "program": "our DFT code", "known_error": "In our tests on 61 crystals, our DFT code and VASP agreed within 0.05 eV on a centre and 1 point on a share nine times in ten, but another choice of orbitals often changes a share by 10 to 60% of itself, and typically moves a centre by 0.1 eV, or by 0.3 for an early metal's d and 0.7 for a metal's p."}, "notes": ["Our DFT code projects the states on free atoms' orbitals, made orthogonal by Löwdin's method, and our own script averages over energy, so counts and shares are approximate.", "A shell's centre is the mean energy of the middle 80% of its filled states, over all its element's atoms, and its marks are the means around their 10% and 90% points. Its count includes its share of the bonds, so a formally empty shell has one too.", "Energies are from the Fermi level, and states are counted down to −12 eV, or −17 for Zr 4d. A shell may have gaps between its marks, so its centre is a mean and needn't be a level. Weight in a distant band can pull a mark far out, and the centre too.", "Densities of states are of both spins, and are converged to about 5%, except beside narrow peaks and in dips. Those at the Fermi level are averaged over about 0.1 eV, so beside a steep edge they take in its tail.", "The rest of the states lies in shells that aren't named, such as most elements' outer s, or in no orbital, as between the atoms. Most metals' empty p shells aren't projected on, so their neighbours' counts and shares take in part of that weight."], "structure": {"cell": {"a": 4.43, "c": 6.283}, "sites": [["Mg", "1a", 0, 0, 0], ["Mg", "1b", 0, 0, 0.5], ["Mg", "1c", 0.5, 0.5, 0], ["Zr", "1d", 0.5, 0.5, 0.5], ["Rh", "4i", 0, 0.5, 0.2479]], "relaxed_in": "r²SCAN", "starting_structure": "a calculated one from the Open Quantum Materials Database"}, "values": {"filled_shells": {"Zr 4d": {"electrons_per_atom": 3.0, "centre_eV": -2.78, "lower_mark_eV": -4.3, "upper_mark_eV": -0.7}, "Rh 4d": {"electrons_per_atom": 8.7, "centre_eV": -2.17, "lower_mark_eV": -3.7, "upper_mark_eV": -0.9}}, "states_at_the_fermi_level_per_eV_per_atom": 0.36, "mean_states_per_eV_per_atom_in_ranges_from_the_fermi_level": {"−1.5 to 0 eV": 1.08, "−0.3 to 0 eV": 0.42, "0 to 0.3 eV": 0.31, "0 to 1.5 eV": 0.28}, "shares_at_the_fermi_level_percent": {"Rh 4d": 54, "Zr 4d": 13, "the rest": 33}, "states_at_the_fermi_level_per_eV_per_atom_of_its_element": {"Zr 4d": 0.36, "Rh 4d": 0.39}}, "ground_state": {"method": "r²SCAN", "program": "our DFT code", "energy_above_hull_meV_per_atom": 0, "magnetic_order": "none"}, "notes_on_the_results": {"notes": ["Within 1.5 eV of the Fermi level the density of states, per eV and atom and averaged over about 0.1 eV, is highest (2.06) at −1.30 eV. Within 1.5 eV of the Fermi level it is lowest (0.19) at +0.45 eV."]}, "run_times": {"this_property": ["Our DFT code, r²SCAN single point with density of states (8 atoms, 384 k-points, 2,475-point k-mesh for the density of states): 14 s on 16 vCPUs (AMD EPYC)."]}}